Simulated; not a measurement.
{"material": "amorphous Si₅₆Sr₂₃Al₁₅B₆ oxide", "family": "silicate glasses and oxynitrides", "design": {"base": "Si", "second": "B", "second_percent": 6, "third": "Sr", "third_percent": 23, "fourth": "Al", "fourth_percent": 15, "nitrogen": 0}, "nominal_atomic_percent": {"Al": 5.63, "B": 2.25, "O": 62.48, "Si": 21.01, "Sr": 8.63}, "method": "The learned potential PET-MAD-S 1.6 cooled 6 melts of about 100 atoms (starting temperature 4000 to 4500 K) at 110 to 120 K/ps, with its pressure corrected to DFT's, to 45% of their starting temperature, and then to 300 K in a few ps. r²SCAN+rVV10 then relaxed each glass's atoms and volume at 0 K. Springs kept the hot anions from pairing. So fast a quench leaves more disorder than a real glass has, and the composition may really crystallise or unmix. VASP then calculated the cells in r²SCAN+rVV10 at one k-point, without spin. A cell counts as relaxed if no force is over 0.15 eV/Å. A learned potential proposes how the ions follow a strain or a field, and directions in which it slides are pinned. That can leave one cell's modulus a fifth too high. The moduli are Voigt's averages, an upper bound. Neighbours are counted within 1.32 times the cation's usual distance to its three nearest anions, and their means are over the cations. The mean bond length averages each kind of bond's median. The formation energy is from the elements' crystals and molecules, whose runs had their own cutoff and k-meshes, with no correction. The electrons' responses are plain r²SCAN's. The spectrum is of independent electrons on a finer mesh, with the empty bands raised by HSE06's shift. Tauc's line is fitted where α is 30,000 to 200,000 per cm, and no gap is given where it ends well below the cells' lowest transitions. The index is at 633 nm, from ε∞ in a finite field, with that spectrum's dispersion.", "check_against_measurements": {"summary": "Against measurements on dense films and bulk glasses of oxides and oxynitrides, this method's mean error, and its root-mean-square error in a change, were: density 1% low and 5% (45 cases); Young's modulus 18% low and 21% (29 cases); index 1% high and 3% (34 cases); dielectric constant κ 3% low and 37% (76 cases); Tauc gap 13% low and 23% (31 cases, and 1 with no value). Over amorphous materials of all sorts, they were 1% high and 2% for 50 bond lengths, and 1% high and 13% for 53 coordination numbers. No formation energy or thermal conductivity was compared.", "properties": {"density": {"bar": "met", "least_change_taken_as_resolved": "12%"}, "Young's modulus": {"bar": "missed, with an error in a change of 21% (23% among films), against a bar of 11% and 64% for predicting no change", "least_change_taken_as_resolved": "26%"}, "refractive index": {"bar": "missed, with an error in a change of 4.1% among films, against a bar of 3.5% and 19% for predicting no change", "least_change_taken_as_resolved": "7%"}, "dielectric constant κ": {"bar": "missed, with an error in a change of 37% (45% among films), against a bar of 15% and 90% for predicting no change", "least_change_taken_as_resolved": "57%"}, "Tauc gap": {"bar": "missed, with an error in a change of 23%, against a bar of 9% and 39% for predicting no change", "least_change_taken_as_resolved": "26%"}, "mean bond length": {"bar": "missed, with an error in a change of 2.7% among films, against a bar of 2% and 22% for predicting no change", "least_change_taken_as_resolved": "4%"}, "mean coordination number": {"bar": "missed, with an error in a change of 13% (15% among films), against a bar of 10% and 69% for predicting no change", "least_change_taken_as_resolved": "17%"}}}, "density_g_per_cm3": {"mean": 2.922, "standard_error": 0.042, "cells": 6}, "youngs_modulus_gpa": {"mean": 63.202, "standard_error": 2.862, "cells": 6}, "refractive_index": {"mean": 1.562, "standard_error": 0.011, "cells": 4}, "static_dielectric_constant": {"mean": 6.728, "standard_error": 0.164, "cells": 4}, "tauc_gap_ev": {"mean": 6.481, "standard_error": 0.018, "cells": 4}, "mean_coordination": {"mean": 4.637, "standard_error": 0.018, "cells": 6}, "mean_bond_length_angstrom": {"mean": 1.979, "standard_error": 0.009, "cells": 6}, "formation_energy_ev_per_atom": {"mean": -3.092, "standard_error": 0.014, "cells": 6}, "reuss_lower_bound_on_youngs_modulus_gpa": 53.803, "neighbours": {"Al": {"O": {"number": 4.206, "median_distance_angstrom": 1.761}}, "B": {"O": {"number": 3.071, "median_distance_angstrom": 1.388}}, "O": {"Al": {"number": 0.38, "median_distance_angstrom": 1.761}, "B": {"number": 0.114, "median_distance_angstrom": 1.388}, "Si": {"number": 1.34, "median_distance_angstrom": 1.628}, "Sr": {"number": 0.952, "median_distance_angstrom": 2.63}}, "Si": {"O": {"number": 4.0, "median_distance_angstrom": 1.628}}, "Sr": {"O": {"number": 6.885, "median_distance_angstrom": 2.63}}}, "spectrum": {"note": "Near and below the gap it includes the defect states that so fast a quench leaves.", "photon_energy_ev": [5.5, 6.0, 6.5, 7.0, 7.5, 8.0, 8.5, 9.0, 9.5], "epsilon_2": [0.002, 0.01, 0.048, 0.103, 0.215, 0.401, 0.668, 1.022, 1.423]}, "notes_on_the_results": {"remarks": ["HSE06's highest filled and lowest empty levels at Γ, which may be a defect's, lie 5.34, 5.36, 5.24, 5.84 eV apart in the cells. It puts the six levels on each side of the gap 1.11 eV further apart, on average, than r²SCAN does.", "Tauc's line is fitted to the cells' mean r²SCAN spectrum of independent electrons, raised by that much, where α is 30,000 to 200,000 cm⁻¹. α first reaches 10,000 cm⁻¹ at 6.60 eV and 100,000 cm⁻¹ at 8.15 eV.", "The cells' own indices are 1.575, 1.530, 1.562, 1.581, and those cells' mean density is 2.928 g/cm³."]}, "run_times": ["melt and quench on the learned potential PET-MAD-S 1.6 (with VASP's single points, to correct its pressure), 6 runs (99 to 101 atoms): 3,829 to 7,726 s each on 4 vCPUs (AMD EPYC, Intel Xeon).", "r²SCAN+rVV10 relaxation in VASP, 6 runs (99 to 101 atoms): 404 to 1,792 s each on 16 vCPUs (AMD EPYC, Intel Xeon).", "r²SCAN response to a field in VASP, 4 runs (99 to 101 atoms): 1,536 to 2,128 s each on 16 vCPUs (AMD EPYC, Intel Xeon).", "r²SCAN+rVV10 force constants in VASP, 4 runs (99 to 101 atoms): 672 to 988 s each on 16 vCPUs (AMD EPYC, Intel Xeon).", "r²SCAN+rVV10 elastic constants in VASP, 6 runs (99 to 101 atoms): 891 to 1,692 s each on 16 vCPUs (AMD EPYC).", "HSE06 levels in VASP, 4 runs (99 to 101 atoms): 150 to 248 s each on 16 vCPUs (AMD EPYC, Intel Xeon).", "r²SCAN optical spectrum in VASP, 4 runs (99 to 101 atoms): 408 to 1,008 s each on 16 vCPUs (AMD EPYC, Intel Xeon).", "r²SCAN response to a field in VASP (again, by damped steps, as the Born charges had missed their sum rule) (99 atoms): 2,276 s on 16 vCPUs (AMD EPYC)."]}